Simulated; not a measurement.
{"material": "amorphous Ta₂O₅ on InGaAs₂", "family": "amorphous insulators on silicon, germanium and other cubic channels", "design": {"channel": "InGaAs2", "host": "Ta", "guest": null, "share": 0.2, "nitrogen": 0}, "what": "one periodic stack of amorphous Ta₂O₅ and InGaAs₂(001), with two interfaces", "formula": "Ga24In24Ta38As40O107", "method": "A stack is periodic, with two abrupt interfaces on InGaAs₂(001), and has no native oxide, interlayer, hydrogen or fixed charge. Both of the channel's faces end in Ga and In. The insulator has just enough extra anions to take the electrons of the faces' cut bonds. The channel is an unstrained, ordered cell of eight atoms, and not a random alloy. The insulator was melted and quenched between the faces by the learned potential PET-MAD, with every mass set to 25 u, under restraints that keep the channel whole, its back bonds free of anions, the anions apart and the film unpolarised. Then r²SCAN relaxed it for up to about eight steps at one k-point, with the channel's inner planes held, and lined up the two sides by the potentials at their atoms. The insulator's edges are medians over 6 cells of the glass alone, which PET-MAD quenched and r²SCAN relaxed. They are from PBE0 with 1/ε∞ of exact exchange, in one snapshot of PET-MAD's zero-point and 300 K vibrations. The channel's edges are HSE06's at r²SCAN's lattice, with the valence edge raised as spin–orbit coupling raises r²SCAN's. The code is our DFT code, but for the channel's lattice and spin–orbit shift and the glass's ε∞, which are VASP's.", "check_against_measurements": {"summary": "This method failed its check, against internal photoemission from one group on 12 channels and photoemission from seven groups on silicon. Between channels, a change in the insulator's conduction edge over the channel's valence edge was 0.68 eV off (root mean square), where 0.5 was allowed and predicting no change gives 0.70. A change of insulator was 0.69 eV off for electrons, against 0.64, and 0.87 for holes, against 0.92. Without silica, both were about twice as far off as predicting no change. Against internal photoemission, the conduction edges of insulators other than silica lay 0.5 eV too low on silicon, on average, and 0.5 eV too high on germanium. Barriers for holes were 0.7 eV too high on average, and Al₂O₃'s and HfO₂'s on silicon 0.9 to 2.3 eV too high. Nine of the alloy channels weren't compared, SiGe among them. The channel's gap, which the barrier for electrons subtracts, is unchecked, as are the density, the permittivity and the bonds.", "properties": {}}, "caveats": ["The potential feels no long-range field, and it sets where the ions near the interface end up, and so the interface's dipole. Melting eight pairs again in r²SCAN moved their mean barriers by up to 0.7 eV, and the standard errors leave that out.", "A stack has a gap if r²SCAN gives it over 0.3 eV at its one k-point. The others are averaged in, and the mean is unsound if they are the majority.", "By our own rule, a cell is partly crystallised if its cations' strongest Bragg peak is over half a perfect crystal's. Glassy ones have 0.15 to 0.4 of it, and some lie between.", "The hybrid's gaps of these glasses can miss those of real films by about 2 eV either way. Silica's is 9.9 eV against a measured 8.9 (Afanas'ev and Stesmans, 2000)."], "this_stack": {"electron_barrier_ev": 2.089, "hole_barrier_ev": 3.07, "r2scan_gap_at_one_k_point_ev": 1.575}, "mean_of_all_stacks": {"electron_barrier_ev": 2.095, "hole_barrier_ev": 3.063, "percent_with_a_gap": 100.0}, "partly_crystallised": false, "strongest_bragg_peak_of_the_cations": 0.231, "mean_atom_of_the_channel_faces": {"bonds_to_insulator_anions": 2.312, "bonds_to_insulator_cations": 0.188, "bonds_along_the_face": 0.0, "share_with_under_four_bonds": 0.0}, "largest_force_left_ev_angstrom": 0.101, "quench_ps": 14.4, "structure_from_learned_potential": {"lattice_angstrom": [[11.782, 0.0, 0.0], [0.0, 11.782, 0.0], [0.0, 0.0, 32.843]], "sites_fractional": [["Ga", 0.0041, 0.0207, 0.447], ["In", 0.2385, 0.2536, 0.4391], ["Ga", 0.0006, 0.488, 0.4469], ["In", 0.226, 0.778, 0.4586], ["Ga", 0.4842, 0.9986, 0.4424], ["In", 0.7812, 0.3004, 0.4494], ["Ga", 0.4667, 0.4894, 0.4498], ["In", 0.7734, 0.7819, 0.4381], ["As", 0.1109, 0.3824, 0.3979], ["As", 0.3902, 0.1378, 0.4], ["As", 0.1119, 0.8833, 0.4019], ["As", 0.3705, 0.6397, 0.4095], ["As", 0.6125, 0.3874, 0.4068], ["As", 0.8833, 0.1432, 0.4047], ["As", 0.6127, 0.8851, 0.4012], ["As", 0.8993, 0.6311, 0.4028], ["Ga", 0.9985, 0.2507, 0.3563], ["In", 0.2534, 0.0024, 0.3592], ["Ga", 0.0081, 0.753, 0.3577], ["In", 0.2574, 0.5114, 0.3589], ["Ga", 0.5109, 0.2581, 0.3584], ["In", 0.7552, 0.0112, 0.3587], ["Ga", 0.4952, 0.7464, 0.3601], ["In", 0.753, 0.5079, 0.3606], ["As", 0.1151, 0.125, 0.3139], ["As", 0.385, 0.375, 0.3139], ["As", 0.1151, 0.625, 0.3139], ["As", 0.385, 0.875, 0.3139], ["As", 0.6151, 0.125, 0.3139], ["As", 0.885, 0.375, 0.3139], ["As", 0.6151, 0.625, 0.3139], ["As", 0.885, 0.875, 0.3139], ["Ga", 0.0, 0.0, 0.269], ["In", 0.25, 0.25, 0.269], ["Ga", 0.0, 0.5, 0.269], ["In", 0.25, 0.75, 0.269], ["Ga", 0.5, 0.0, 0.269], ["In", 0.75, 0.25, 0.269], ["Ga", 0.5, 0.5, 0.269], ["In", 0.75, 0.75, 0.269], ["As", 0.1151, 0.375, 0.2242], ["As", 0.385, 0.125, 0.2242], ["As", 0.1151, 0.875, 0.2242], ["As", 0.385, 0.625, 0.2242], ["As", 0.6151, 0.375, 0.2242], ["As", 0.885, 0.125, 0.2242], ["As", 0.6151, 0.875, 0.2242], ["As", 0.885, 0.625, 0.2242], ["Ga", 0.0, 0.25, 0.1794], ["In", 0.25, 0.0, 0.1794], ["Ga", 0.0, 0.75, 0.1794], ["In", 0.25, 0.5, 0.1794], ["Ga", 0.5, 0.25, 0.1794], ["In", 0.75, 0.0, 0.1794], ["Ga", 0.5, 0.75, 0.1794], ["In", 0.75, 0.5, 0.1794], ["As", 0.1151, 0.125, 0.1345], ["As", 0.385, 0.375, 0.1345], ["As", 0.1151, 0.625, 0.1345], ["As", 0.385, 0.875, 0.1345], ["As", 0.6151, 0.125, 0.1345], ["As", 0.885, 0.375, 0.1345], ["As", 0.6151, 0.625, 0.1345], ["As", 0.885, 0.875, 0.1345], ["Ga", 0.003, 0.9955, 0.0892], ["In", 0.2571, 0.2477, 0.0888], ["Ga", 0.9975, 0.501, 0.0907], ["In", 0.2553, 0.7471, 0.0888], ["Ga", 0.5074, 0.995, 0.0905], ["In", 0.7518, 0.2488, 0.0868], ["Ga", 0.4922, 0.5033, 0.0905], ["In", 0.7506, 0.7515, 0.0897], ["As", 0.1231, 0.3884, 0.0481], ["As", 0.395, 0.114, 0.046], ["As", 0.1195, 0.8667, 0.0423], ["As", 0.3755, 0.6152, 0.0424], ["As", 0.6043, 0.3802, 0.0459], ["As", 0.8931, 0.1172, 0.0432], ["As", 0.6234, 0.8772, 0.0425], ["As", 0.8819, 0.6242, 0.0439], ["Ga", 0.0286, 0.2443, 0.0071], ["In", 0.2375, 0.0153, 0.0009], ["Ga", 0.001, 0.7385, 0.9967], ["In", 0.2089, 0.522, 0.9902], ["Ga", 0.5075, 0.241, 0.001], ["In", 0.7894, 0.9638, 0.9961], ["Ga", 0.5006, 0.7413, 0.0039], ["In", 0.7069, 0.5373, 0.0047], ["O", 0.3665, 0.8847, 0.8009], ["O", 0.5105, 0.5544, 0.5016], ["O", 0.6306, 0.906, 0.5982], ["O", 0.4983, 0.6313, 0.9042], ["O", 0.1824, 0.2819, 0.5026], ["O", 0.5495, 0.7258, 0.8166], ["O", 0.1664, 0.4865, 0.8844], ["O", 0.9324, 0.3229, 0.9728], ["O", 0.0748, 0.5002, 0.6684], ["O", 0.9654, 0.4542, 0.5813], ["O", 0.8304, 0.9067, 0.859], ["Ta", 0.9406, 0.4225, 0.6457], ["Ta", 0.3367, 0.0136, 0.672], ["O", 0.3229, 0.1421, 0.5218], ["O", 0.3472, 0.4788, 0.6873], ["Ta", 0.354, 0.9862, 0.5209], ["O", 0.7512, 0.7479, 0.704], ["Ta", 0.2031, 0.5156, 0.7041], ["O", 0.5788, 0.8375, 0.89], ["O", 0.084, 0.7994, 0.4994], ["O", 0.7492, 0.8036, 0.9378], ["O", 0.3735, 0.8167, 0.8835], ["O", 0.8871, 0.4167, 0.479], ["O", 0.1736, 0.1465, 0.7705], ["O", 0.4323, 0.8999, 0.6481], ["Ta", 0.249, 0.2445, 0.9388], ["O", 0.3852, 0.2594, 0.9671], ["Ta", 0.8559, 0.7764, 0.7469], ["O", 0.3363, 0.014, 0.7287], ["O", 0.7878, 0.6598, 0.7813], ["O", 0.1308, 0.1822, 0.8972], ["O", 0.3644, 0.9141, 0.4688], ["Ta", 0.0727, 0.0645, 0.8673], ["Ta", 0.6374, 0.7026, 0.9128], ["O", 0.5925, 0.9732, 0.8125], ["O", 0.6098, 0.6613, 0.9743], ["O", 0.9967, 0.689, 0.7548], ["O", 0.3111, 0.7126, 0.5099], ["O", 0.3911, 0.1141, 0.8057], ["O", 0.4265, 0.1508, 0.6738], ["O", 0.3085, 0.0354, 0.9414], ["Ta", 0.7999, 0.028, 0.8181], ["O", 0.068, 0.6238, 0.9633], ["O", 0.1647, 0.8913, 0.761], ["O", 0.9351, 0.6727, 0.5443], ["O", 0.3604, 0.3812, 0.4688], ["O", 0.3178, 0.305, 0.8876], ["O", 0.4736, 0.3303, 0.7325], ["O", 0.1619, 0.3466, 0.8165], ["O", 0.9166, 0.9217, 0.5594], ["Ta", 0.6943, 0.2354, 0.6338], ["O", 0.1983, 0.9721, 0.5299], ["Ta", 0.7776, 0.9671, 0.5875], ["Ta", 0.0965, 0.2856, 0.7667], ["O", 0.9445, 0.094, 0.8328], ["O", 0.7127, 0.6443, 0.8675], ["O", 0.3389, 0.5663, 0.851], ["Ta", 0.4885, 0.8633, 0.836], ["O", 0.1557, 0.0972, 0.4555], ["O", 0.5159, 0.0526, 0.4968], ["Ta", 0.3353, 0.3267, 0.5263], ["O", 0.1486, 0.1644, 0.9817], ["O", 0.6376, 0.4569, 0.829], ["Ta", 0.8532, 0.3836, 0.9297], ["Ta", 0.4018, 0.6283, 0.5416], ["O", 0.0398, 0.2946, 0.6371], ["O", 0.8437, 0.5723, 0.6434], ["O", 0.9314, 0.8637, 0.9732], ["Ta", 0.6721, 0.1407, 0.9219], ["Ta", 0.7576, 0.7036, 0.6488], ["O", 0.0228, 0.9604, 0.9044], ["O", 0.8213, 0.8215, 0.6217], ["O", 0.5596, 0.3299, 0.6488], ["O", 0.3368, 0.4835, 0.545], ["O", 0.2727, 0.2998, 0.5791], ["Ta", 0.5367, 0.1236, 0.8372], ["Ta", 0.9389, 0.8188, 0.5166], ["O", 0.7452, 0.4857, 0.9466], ["Ta", 0.9289, 0.5172, 0.5322], ["O", 0.0559, 0.5349, 0.4967], ["O", 0.4462, 0.006, 0.8693], ["Ta", 0.4312, 0.9419, 0.9249], ["O", 0.5699, 0.5484, 0.7658], ["O", 0.899, 0.8943, 0.465], ["Ta", 0.8025, 0.2561, 0.7344], ["Ta", 0.1225, 0.8223, 0.7141], ["O", 0.1825, 0.3741, 0.9538], ["Ta", 0.4254, 0.3164, 0.6794], ["O", 0.5457, 0.1968, 0.8886], ["O", 0.1784, 0.7115, 0.8945], ["O", 0.1906, 0.6797, 0.7012], ["O", 0.7037, 0.0948, 0.8575], ["Ta", 0.3361, 0.6581, 0.8974], ["O", 0.2011, 0.9088, 0.6772], ["Ta", 0.2782, 0.0192, 0.7844], ["O", 0.985, 0.0826, 0.5007], ["O", 0.7763, 0.1311, 0.7739], ["Ta", 0.1773, 0.2313, 0.6178], ["O", 0.9611, 0.2236, 0.7472], ["O", 0.6631, 0.6346, 0.4546], ["O", 0.7876, 0.0914, 0.621], ["O", 0.9444, 0.7261, 0.902], ["Ta", 0.658, 0.6064, 0.811], ["O", 0.9628, 0.8462, 0.7077], ["O", 0.722, 0.1942, 0.6896], ["O", 0.6388, 0.2118, 0.9713], ["O", 0.234, 0.0877, 0.6355], ["O", 0.7677, 0.7678, 0.5074], ["O", 0.5517, 0.7191, 0.5472], ["O", 0.5591, 0.0215, 0.9408], ["O", 0.9836, 0.4272, 0.777], ["Ta", 0.6619, 0.6428, 0.51], ["Ta", 0.546, 0.3919, 0.7831], ["O", 0.4259, 0.8286, 0.9656], ["O", 0.878, 0.3691, 0.6937], ["O", 0.3134, 0.5895, 0.947], ["O", 0.19, 0.5497, 0.7641], ["O", 0.2747, 0.3, 0.6572], ["O", 0.7588, 0.5347, 0.5322], ["O", 0.0308, 0.6136, 0.8395], ["O", 0.7163, 0.0362, 0.5414], ["O", 0.7904, 0.0282, 0.9353], ["O", 0.4027, 0.3923, 0.81], ["Ta", 0.0463, 0.5656, 0.7873], ["O", 0.4234, 0.9167, 0.5649], ["Ta", 0.0612, 0.605, 0.8995], ["O", 0.6095, 0.1862, 0.5875], ["Ta", 0.2784, 0.4116, 0.8489], ["O", 0.1683, 0.3603, 0.7252], ["Ta", 0.8798, 0.8659, 0.912], ["O", 0.6076, 0.7024, 0.631], ["O", 0.1863, 0.0042, 0.836], ["Ta", 0.1297, 0.1219, 0.517], ["O", 0.7064, 0.24, 0.5012], ["O", 0.7818, 0.2602, 0.905], ["O", 0.4873, 0.2782, 0.5296], ["O", 0.3882, 0.6944, 0.5947], ["Ta", 0.606, 0.1597, 0.5302], ["O", 0.8218, 0.9014, 0.7773], ["O", 0.7988, 0.3394, 0.6197], ["O", 0.708, 0.3603, 0.7559], ["O", 0.9482, 0.4732, 0.8995], ["O", 0.0991, 0.1627, 0.5712], ["Ta", 0.4995, 0.8145, 0.6043], ["O", 0.5797, 0.2407, 0.8037]]}, "structure_after_r2scan": {"lattice_angstrom": [[11.782, 0.0, 0.0], [0.0, 11.782, 0.0], [0.0, 0.0, 32.843]], "sites_fractional": [["Ga", 0.9988, 0.0012, 0.4443], ["In", 0.2321, 0.2495, 0.4399], ["Ga", 0.9974, 0.4839, 0.4478], ["In", 0.2264, 0.7645, 0.4595], ["Ga", 0.4835, 0.988, 0.4409], ["In", 0.7762, 0.299, 0.4502], ["Ga", 0.4651, 0.4821, 0.4511], ["In", 0.7622, 0.7655, 0.4372], ["As", 0.1075, 0.379, 0.3982], ["As", 0.3863, 0.1328, 0.4018], ["As", 0.1161, 0.8738, 0.4017], ["As", 0.37, 0.6329, 0.4103], ["As", 0.6084, 0.3813, 0.4071], ["As", 0.8813, 0.1398, 0.4064], ["As", 0.6108, 0.8784, 0.3993], ["As", 0.8982, 0.6246, 0.4024], ["Ga", 0.9955, 0.2471, 0.3569], ["In", 0.2515, 0.0003, 0.3589], ["Ga", 0.005, 0.7505, 0.3575], ["In", 0.2546, 0.5079, 0.3593], ["Ga", 0.5064, 0.2535, 0.3587], ["In", 0.7541, 0.0094, 0.3592], ["Ga", 0.4917, 0.7429, 0.3597], ["In", 0.7496, 0.5029, 0.3607], ["As", 0.1151, 0.125, 0.3139], ["As", 0.385, 0.375, 0.3139], ["As", 0.1151, 0.625, 0.3139], ["As", 0.385, 0.875, 0.3139], ["As", 0.6151, 0.125, 0.3139], ["As", 0.885, 0.375, 0.3139], ["As", 0.6151, 0.625, 0.3139], ["As", 0.885, 0.875, 0.3139], ["Ga", 0.0, 0.0, 0.269], ["In", 0.25, 0.25, 0.269], ["Ga", 0.0, 0.5, 0.269], ["In", 0.25, 0.75, 0.269], ["Ga", 0.5, 0.0, 0.269], ["In", 0.75, 0.25, 0.269], ["Ga", 0.5, 0.5, 0.269], ["In", 0.75, 0.75, 0.269], ["As", 0.1151, 0.375, 0.2242], ["As", 0.385, 0.125, 0.2242], ["As", 0.1151, 0.875, 0.2242], ["As", 0.385, 0.625, 0.2242], ["As", 0.6151, 0.375, 0.2242], ["As", 0.885, 0.125, 0.2242], ["As", 0.6151, 0.875, 0.2242], ["As", 0.885, 0.625, 0.2242], ["Ga", 0.0, 0.25, 0.1794], ["In", 0.25, 0.0, 0.1794], ["Ga", 0.0, 0.75, 0.1794], ["In", 0.25, 0.5, 0.1794], ["Ga", 0.5, 0.25, 0.1794], ["In", 0.75, 0.0, 0.1794], ["Ga", 0.5, 0.75, 0.1794], ["In", 0.75, 0.5, 0.1794], ["As", 0.1151, 0.125, 0.1345], ["As", 0.385, 0.375, 0.1345], ["As", 0.1151, 0.625, 0.1345], ["As", 0.385, 0.875, 0.1345], ["As", 0.6151, 0.125, 0.1345], ["As", 0.885, 0.375, 0.1345], ["As", 0.6151, 0.625, 0.1345], ["As", 0.885, 0.875, 0.1345], ["Ga", 0.0037, 0.9941, 0.0894], ["In", 0.2586, 0.2458, 0.0894], ["Ga", 0.9988, 0.499, 0.0909], ["In", 0.2562, 0.7461, 0.0892], ["Ga", 0.5075, 0.9934, 0.0902], ["In", 0.7511, 0.2485, 0.0872], ["Ga", 0.4951, 0.5006, 0.0906], ["In", 0.7509, 0.7503, 0.0898], ["As", 0.1232, 0.3832, 0.0484], ["As", 0.3908, 0.1102, 0.0456], ["As", 0.1192, 0.8659, 0.0425], ["As", 0.3733, 0.6082, 0.0441], ["As", 0.602, 0.3734, 0.0449], ["As", 0.8918, 0.1159, 0.0439], ["As", 0.62, 0.8722, 0.0424], ["As", 0.8813, 0.6195, 0.0448], ["Ga", 0.0278, 0.2398, 0.0076], ["In", 0.2345, 0.0126, 0.9995], ["Ga", 0.9985, 0.7371, 0.9989], ["In", 0.2057, 0.5174, 0.9912], ["Ga", 0.5001, 0.2344, 0.9996], ["In", 0.7857, 0.9636, 0.9985], ["Ga", 0.499, 0.7293, 0.005], ["In", 0.7111, 0.5279, 0.0052], ["O", 0.3694, 0.8747, 0.7994], ["O", 0.5087, 0.5441, 0.5029], ["O", 0.6229, 0.8825, 0.6008], ["O", 0.4886, 0.6176, 0.9059], ["O", 0.1893, 0.2588, 0.5038], ["O", 0.5533, 0.7119, 0.8154], ["O", 0.1974, 0.5109, 0.8892], ["O", 0.9273, 0.3211, 0.9753], ["O", 0.0695, 0.4785, 0.6696], ["O", 0.96, 0.4554, 0.5834], ["O", 0.821, 0.8952, 0.8612], ["Ta", 0.9359, 0.4079, 0.6448], ["Ta", 0.3241, 0.9968, 0.6732], ["O", 0.3199, 0.1124, 0.5238], ["O", 0.3434, 0.4576, 0.6864], ["Ta", 0.3663, 0.9591, 0.5205], ["O", 0.751, 0.7214, 0.7098], ["Ta", 0.1999, 0.4962, 0.7039], ["O", 0.577, 0.8189, 0.8904], ["O", 0.0722, 0.779, 0.4932], ["O", 0.7455, 0.7843, 0.9376], ["O", 0.3721, 0.7983, 0.8816], ["O", 0.8811, 0.4163, 0.4788], ["O", 0.1662, 0.1452, 0.7853], ["O", 0.4231, 0.8809, 0.6516], ["Ta", 0.2416, 0.2444, 0.9365], ["O", 0.3781, 0.2519, 0.965], ["Ta", 0.8585, 0.7529, 0.7513], ["O", 0.3097, 0.0166, 0.7298], ["O", 0.7918, 0.6347, 0.7859], ["O", 0.1316, 0.1705, 0.8949], ["O", 0.3725, 0.8939, 0.4666], ["Ta", 0.0718, 0.0487, 0.8669], ["Ta", 0.6299, 0.6823, 0.9141], ["O", 0.5944, 0.9576, 0.8138], ["O", 0.6058, 0.6458, 0.9756], ["O", 0.0027, 0.6703, 0.7598], ["O", 0.3113, 0.7007, 0.5118], ["O", 0.3877, 0.0986, 0.8066], ["O", 0.4198, 0.1313, 0.6739], ["O", 0.3057, 0.0154, 0.9409], ["Ta", 0.7957, 0.0121, 0.8185], ["O", 0.0644, 0.6209, 0.9656], ["O", 0.164, 0.8732, 0.7626], ["O", 0.9331, 0.6737, 0.5413], ["O", 0.3586, 0.3731, 0.47], ["O", 0.3114, 0.307, 0.8859], ["O", 0.4707, 0.3112, 0.7316], ["O", 0.149, 0.3817, 0.8169], ["O", 0.9062, 0.9005, 0.5646], ["Ta", 0.69, 0.2182, 0.634], ["O", 0.209, 0.9362, 0.5243], ["Ta", 0.7702, 0.9448, 0.591], ["Ta", 0.0887, 0.2782, 0.771], ["O", 0.9417, 0.0749, 0.8328], ["O", 0.7049, 0.6195, 0.8692], ["O", 0.3561, 0.5621, 0.8467], ["Ta", 0.4866, 0.8444, 0.8367], ["O", 0.1333, 0.1007, 0.4562], ["O", 0.5172, 0.0333, 0.4967], ["Ta", 0.3354, 0.3103, 0.5263], ["O", 0.1447, 0.1609, 0.98], ["O", 0.6302, 0.4355, 0.8291], ["Ta", 0.8581, 0.3787, 0.93], ["Ta", 0.3991, 0.6118, 0.5433], ["O", 0.0344, 0.2796, 0.6321], ["O", 0.8372, 0.5521, 0.6469], ["O", 0.9229, 0.8589, 0.9752], ["Ta", 0.6683, 0.1332, 0.9213], ["Ta", 0.7499, 0.6825, 0.6541], ["O", 0.0153, 0.9535, 0.9054], ["O", 0.8101, 0.8037, 0.6283], ["O", 0.5529, 0.311, 0.6486], ["O", 0.3373, 0.4652, 0.5463], ["O", 0.2717, 0.2802, 0.5792], ["Ta", 0.5344, 0.1068, 0.8367], ["Ta", 0.9362, 0.8278, 0.5129], ["O", 0.7531, 0.4855, 0.9458], ["Ta", 0.9281, 0.5192, 0.5333], ["O", 0.0567, 0.5218, 0.4979], ["O", 0.4465, 0.989, 0.8687], ["Ta", 0.4302, 0.9257, 0.9245], ["O", 0.5704, 0.5303, 0.7656], ["O", 0.8825, 0.8836, 0.46], ["Ta", 0.802, 0.2391, 0.7339], ["Ta", 0.1188, 0.799, 0.7168], ["O", 0.1755, 0.3729, 0.9523], ["Ta", 0.4191, 0.2959, 0.6789], ["O", 0.5431, 0.1859, 0.8872], ["O", 0.176, 0.7203, 0.9008], ["O", 0.1875, 0.6596, 0.6996], ["O", 0.7035, 0.0861, 0.8579], ["Ta", 0.3232, 0.64, 0.8981], ["O", 0.1927, 0.8894, 0.6798], ["Ta", 0.2716, 0.0039, 0.7873], ["O", 0.0031, 0.001, 0.5039], ["O", 0.7763, 0.1133, 0.7733], ["Ta", 0.1722, 0.2118, 0.616], ["O", 0.9619, 0.2094, 0.7483], ["O", 0.6572, 0.6253, 0.4562], ["O", 0.7788, 0.0728, 0.6232], ["O", 0.9434, 0.7217, 0.9031], ["Ta", 0.6561, 0.5868, 0.8123], ["O", 0.9598, 0.8234, 0.7107], ["O", 0.7176, 0.178, 0.6904], ["O", 0.6316, 0.2035, 0.9704], ["O", 0.2267, 0.0669, 0.6351], ["O", 0.7621, 0.7634, 0.5082], ["O", 0.5494, 0.6993, 0.5517], ["O", 0.556, 0.012, 0.9392], ["O", 0.9713, 0.415, 0.7778], ["Ta", 0.6604, 0.6364, 0.5121], ["Ta", 0.547, 0.3734, 0.7814], ["O", 0.4302, 0.8172, 0.9661], ["O", 0.8774, 0.3468, 0.6928], ["O", 0.3153, 0.5926, 0.9517], ["O", 0.1922, 0.5379, 0.7622], ["O", 0.2651, 0.2776, 0.6573], ["O", 0.7575, 0.5286, 0.5334], ["O", 0.0402, 0.6018, 0.8421], ["O", 0.7091, 0.015, 0.5441], ["O", 0.7853, 0.0169, 0.9361], ["O", 0.3997, 0.3741, 0.8077], ["Ta", 0.0542, 0.5415, 0.7912], ["O", 0.4222, 0.8931, 0.5673], ["Ta", 0.0606, 0.6099, 0.9026], ["O", 0.6091, 0.175, 0.5864], ["Ta", 0.2865, 0.4157, 0.8463], ["O", 0.1665, 0.3407, 0.7285], ["Ta", 0.8697, 0.8609, 0.9144], ["O", 0.598, 0.6846, 0.6377], ["O", 0.1844, 0.9754, 0.8383], ["Ta", 0.1411, 0.0868, 0.5163], ["O", 0.7116, 0.219, 0.5007], ["O", 0.782, 0.2531, 0.9075], ["O", 0.485, 0.2547, 0.5276], ["O", 0.3831, 0.6731, 0.5973], ["Ta", 0.6089, 0.1413, 0.5297], ["O", 0.8218, 0.8801, 0.7804], ["O", 0.7943, 0.3218, 0.6195], ["O", 0.7074, 0.3435, 0.7555], ["O", 0.9674, 0.4624, 0.9028], ["O", 0.0996, 0.1367, 0.5682], ["Ta", 0.4923, 0.7921, 0.6091], ["O", 0.5777, 0.2217, 0.8018]]}, "definitions": "The barrier for holes is the channel's valence edge less the insulator's, and that for electrons is the insulator's conduction edge less the channel's. By our own rule, the glass's valence edge passes over one filled level for every 20 anions, which in oxides usually puts it 0.2 to 0.7 eV under the highest, and with nitrogen can put it further. Its conduction edge passes over up to as many empty levels that are spread over fewer than ten atoms.", "run_times": ["r²SCAN and HSE06 on the channel's crystal in our DFT code (8 atoms): 279 s on 16 vCPUs (AMD EPYC).", "melt, quench and vibrations of the glass with PET-MAD, 6 runs (98 atoms): 900 to 1,981 s each on 4 vCPUs (AMD EPYC, Intel Xeon).", "r²SCAN relaxation of the glass in our DFT code, 6 runs (98 atoms): 135 to 507 s each on 16 vCPUs (AMD EPYC, Intel Xeon).", "levels of the glass in our DFT code, once with HSE06 and twice with dielectric-dependent PBE0, 6 runs (98 atoms): 205 to 414 s each on 16 vCPUs (AMD EPYC).", "melt and quench of the insulator on the channel with PET-MAD, 10 runs (233 atoms): 737 to 1,172 s each on 16 vCPUs (AMD EPYC, Intel Xeon).", "r²SCAN relaxation of the stack in our DFT code, 10 runs (233 atoms): 228 to 781 s each on 16 vCPUs (AMD EPYC, Intel Xeon)."]}